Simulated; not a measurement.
{"formula": "Ag2SnTeS2", "space_group": "Imm2", "property": "Raman spectrum", "method": {"name": "harmonic modes at Γ, from force constants by displacements in r²SCAN+rVV10, and Born charges and Raman tensors by perturbation theory in r²SCAN, with Placzek's formula for a powder's areas at 532 nm and 300 K, off resonance", "program": "The DFT code, with our own scripts for the modes, their symmetries and their areas", "known_error": "In our tests on 40 insulators, half of 110 measured Raman lines were met within 1.4%, and nine in ten within 7%."}, "notes": ["Strongest means of largest area. Widths aren't calculated, and a narrow line may stand taller.", "Only a few kinds of bond are examined in naming a mode's motion, so it may also stretch others.", "Stability away from Γ wasn't calculated.", "The values leave out spin–orbit coupling.", "The remaining notes are on the crystal's structure and ground state.", "r²SCAN+rVV10 puts Cu's and Ag's filled d levels too high, so such a compound's gap is typically 0.6 to 1.1 eV too narrow, and can close."], "caution": "Some of these results are doubtful; see the notes after them.", "values": {"lines_allowed_by_symmetry": 15, "strongest_line_cm-1": null, "strongest_line_percent_of_area": null, "strongest_line_efficiency_1e-9_per_cm_per_sr": null, "total_efficiency_1e-9_per_cm_per_sr": null, "lines": [{"frequency_cm-1": 23, "symmetry": "A2", "area_percent_of_strongest": null, "kinetic_energy_and_motion": "Ag 86%"}, {"frequency_cm-1": 39, "symmetry": "B2", "area_percent_of_strongest": null, "kinetic_energy_and_motion": "Ag 64%, Sn 22%"}, {"frequency_cm-1": 46, "symmetry": "B1", "area_percent_of_strongest": null, "kinetic_energy_and_motion": "Ag 42%, Sn 27%, Te 26%"}, {"frequency_cm-1": 55, "symmetry": "A1", "area_percent_of_strongest": null, "kinetic_energy_and_motion": "Ag 86%"}, {"frequency_cm-1": 82, "symmetry": "A1", "area_percent_of_strongest": null, "kinetic_energy_and_motion": "Ag 61%, Te 20%, Sn 17%"}, {"frequency_cm-1": 97, "symmetry": "B2", "area_percent_of_strongest": null, "kinetic_energy_and_motion": "Ag 52%, Te 42%"}, {"frequency_cm-1": 122, "symmetry": "B2", "area_percent_of_strongest": null, "kinetic_energy_and_motion": "Ag 39%, Te 28%, Sn 27%"}, {"frequency_cm-1": 159, "symmetry": "B1", "area_percent_of_strongest": null, "kinetic_energy_and_motion": "Sn 51%, Te 48%"}, {"frequency_cm-1": 173, "symmetry": "A1", "area_percent_of_strongest": null, "kinetic_energy_and_motion": "Te 49%, Sn 44%"}, {"frequency_cm-1": 212, "symmetry": "B2", "area_percent_of_strongest": null, "kinetic_energy_and_motion": "S 94%; stretches Ag–S"}, {"frequency_cm-1": 212, "symmetry": "B1", "area_percent_of_strongest": null, "kinetic_energy_and_motion": "S 82%, Ag 17%; stretches Ag–S"}, {"frequency_cm-1": 222, "symmetry": "A1", "area_percent_of_strongest": null, "kinetic_energy_and_motion": "S 85%; stretches Ag–S"}, {"frequency_cm-1": 236, "symmetry": "A2", "area_percent_of_strongest": null, "kinetic_energy_and_motion": "S 86%; stretches Ag–S"}, {"frequency_cm-1": 337, "symmetry": "A1", "area_percent_of_strongest": null, "kinetic_energy_and_motion": "S 88%; stretches Sn–S"}, {"frequency_cm-1": 351, "symmetry": "B2", "area_percent_of_strongest": null, "kinetic_energy_and_motion": "S 77%, Sn 23%; stretches Sn–S"}], "optical_modes_by_where_symmetry_allows_them": {"Raman": "2A2", "Raman and infrared": "5A1 + 3B1 + 5B2"}, "mean_electronic_permittivity": 9.24}, "structure": {"cell": {"a": 4.295, "b": 12.346, "c": 6.053}, "sites": [["Ag", "4d", 0, 0.3155, 0], ["Sn", "2a", 0, 0, 0.0825], ["Te", "2b", 0, 0.5, 0.284], ["S", "4d", 0, 0.1661, 0.286]], "relaxed_in": "r²SCAN+rVV10", "starting_structure": "a calculated one, made by putting other elements into a structure from the Materials Project or the Crystallography Open Database and relaxing it with the learned potential PET-OMat"}, "ground_state": {"method": "r²SCAN+rVV10", "program": "dft", "energy_above_hull_meV_per_atom": 67, "magnetic_order": "none"}, "notes_on_the_results": {"notes": ["In r²SCAN+rVV10 the least direct gap is only 0.34 eV, under our limit of 0.7 eV, below which a response of third order depends strongly on the gap, and may not be converged. So the lines' areas are unsettled, and nothing that rests on them counts as a value.", "Its lines under 50 cm⁻¹ aren't counted among the strongest, in the shares or in the efficiencies. They lie close to the laser's own line, and their areas go nearly as the inverse square of an unsure frequency. As calculated, and in percent of the strongest line above 50 cm⁻¹, those areas are 21 at 23, 5 at 39 and 1 at 46 cm⁻¹.", "By the unsettled areas, the line of largest area above 50 cm⁻¹, at 337 cm⁻¹ and of symmetry A1, has an efficiency of 44669 × 10⁻⁹ per cm and steradian, and 48% of the area of all the transverse lines above 50 cm⁻¹. Together, they have 93663 × 10⁻⁹ per cm and steradian.", "In the vibration at 337 cm⁻¹, with the largest move of an atom taken as 0.1 Å, the first-order changes of length include +0.11 Å for Sn–S (2.39 Å long), −0.04 to −0.03 Å for Ag–S (2.52 to 2.53 Å long) and −0.02 Å for Sn–Te (2.81 Å long).", "With a least direct gap of only 0.34 eV in r²SCAN+rVV10, the Raman strengths are rough, and in our test a gap of 1.2 eV gave ZnO the wrong strongest line. They grow fast as a gap narrows, so any error in the gap shows in them, and a laser of 2.33 eV that is near the real gap, or above it, gives other strengths, by resonance.", "Polar modes are given at their transverse frequencies, with only the Raman area that is scattered within about 15 cm⁻¹ of those. Their longitudinal and oblique waves scatter at other frequencies, up to 368 cm⁻¹, and are left out of the lines, the total and the shares."]}, "run_times": {"this_property": ["r²SCAN+rVV10 finite-difference Γ-point phonons with their ground state (6 atoms, 243 k-points): 58 s on 16 vCPUs (AMD EPYC).", "r²SCAN DFPT permittivity and Born charges with their ground state (6 atoms, 243 k-points, further k-points of its own for the field's response): 52 s on 16 vCPUs (AMD EPYC).", "r²SCAN DFPT Raman tensors and χ⁽²⁾ with their ground state (6 atoms, 72 k-points, 576-point k-mesh for the density and further k-points of its own for the field's response): 5.3 min on 16 vCPUs (AMD EPYC).", "Together these used 1.9 vCPU-hours."]}}